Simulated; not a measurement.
{"formula": "Mg2SnGeN4", "space_group": "Pmn2_1", "property": "point defect", "of": {"defect": "Sn vacancy"}, "method": {"name": "HSE06 supercell at one k-point, with the atoms held where r²SCAN left them after a search in PBEsol, and corrected for its size", "program": "VASP 6.6.1, with our DFT code for the band gap and the permittivities, and pydefect 0.10.1 for the correction", "known_error": "This sort of defect wasn't checked systematically, but donors' levels deeper than 0.1 eV were 0.3 eV from measured ones on average, and anion vacancies' 0.5 eV."}, "notes": ["Charges from +4 to −4 were calculated, in a supercell of 64 atoms whose images lie 10.3 Å apart. There, at one mean-value k-point, away from Γ, VASP relaxed 67 defect structures with PBEsol, and then, with r²SCAN, the best at each charge that the defect held. A relaxation stops, often at its first step in the second functional, once it is predicted to gain under 4 meV more in the first or 8 meV in the second, and that gain is counted. One that runs out of steps may have up to 50 meV left. The size correction (after Kumagai and Oba) uses a static permittivity of 7.9 to 9.9 by axis.", "Each charge's spin was chosen at a k-point that splits degenerate levels, and in PBEsol unless another came close there, so a higher one may be the true one. Only the nearest neighbours are listed, so longer bonds may be left out.", "The remaining notes are on the crystal's structure and ground state.", "The gap in r²SCAN is typically 20 to 30% too narrow, by our tests."], "caution": "Some of these results are doubtful; see the notes after them.", "structure": {"cell": {"a": 6.532, "b": 5.856, "c": 5.329}, "sites": [["Mg", "4b", 0.249, 0.1658, 0], ["Sn", "2a", 0, 0.3462, 0.4962], ["Ge", "2a", 0, 0.6665, 0.9935], ["N", "2a", 0, 0.364, 0.1066], ["N", "2a", 0, 0.6693, 0.6445], ["N", "4b", 0.2337, 0.824, 0.1063]], "relaxed_in": "r²SCAN", "starting_structure": "a calculated one from the Alexandria database"}, "values": {"host_band_gap_eV": 2.73, "stable_charges": [4, 3, 2, 1, 0, -2], "further_charges_may_be_stable": true, "transition_levels": [{"charges": "+4/+3", "above_valence_band_eV": 0.25, "below_conduction_band_eV": 2.48}, {"charges": "+3/+2", "above_valence_band_eV": null, "below_conduction_band_eV": null}, {"charges": "+2/+1", "above_valence_band_eV": 1.57, "below_conduction_band_eV": 1.16}, {"charges": "+1/0", "above_valence_band_eV": 1.96, "below_conduction_band_eV": 0.77}, {"charges": "0/-2", "above_valence_band_eV": null, "below_conduction_band_eV": null}]}, "ground_state": {"method": "r²SCAN", "program": "our DFT code", "energy_above_hull_meV_per_atom": 19, "magnetic_order": "none"}, "notes_on_the_results": {"notes": ["VASP then ran HSE06 on eight of the defect's structures and on the perfect cell, with the atoms held. Those are the states that were stable in r²SCAN or might become so, and the hybrid hasn't tested any other charge. The valence-band top is the perfect cell's highest level, moved by r²SCAN's step from its k-point to the true top, and the gap of 2.7 eV is HSE06's by our DFT code. These values leave out spin–orbit coupling, which hardly changes the ground state's gap.", "A hybrid can put a charge's structures and spins in another order than r²SCAN does, and tends to favour bonds between anions. So any other one that r²SCAN had relaxed was to be repeated too, if by r²SCAN's differences of energy it would come within 0.2 eV of being stable in HSE06, within 0.5 eV at a charge that HSE06 hadn't yet run, or within 0.8 eV where it has more such bonds than r²SCAN's choice. That added two runs, at a charge of 0 and −1, but none of them changes the stable states.", "As the Fermi level rises through the gap, the defect's charge goes from +4 to +3, then +2, then +1, then 0, then −2. (+4/+3) lies 0.25 eV above the valence-band top and 2.48 eV below the conduction-band bottom. (+2/+1) lies 1.57 eV above the valence-band top and 1.16 eV below the conduction-band bottom. (+1/0) lies 1.96 eV above the valence-band top and 0.77 eV below the conduction-band bottom.", "At a charge of −2, with two unpaired electrons and 85% of the atoms' spin on three N, its 4 nearest N (at first 2.05 to 2.09 Å away) move by 0.2 to 0.6 Å outwards. At a charge of 0, one N atom nearby moves 2.3 Å, into the empty site, and then has 2 N at 1.36 Å. At a charge of +1, with one unpaired electron and 58% of the atoms' spin on one Ge and one N, one N atom nearby moves 2.9 Å, into the empty site, and then has 2 N at 1.32 to 1.39 Å, while one other N atom moves 1.8 Å, and 4 atoms have between them formed 3 N–N bonds of 1.32 to 1.40 Å. At a charge of +2, one N atom nearby moves 2.9 Å, into the empty site, and then has 2 N at 1.32 to 1.40 Å, while one other N atom moves 1.8 Å, and 4 atoms have between them formed 3 N–N bonds of 1.32 to 1.40 Å. At a charge of +3, with one unpaired electron and 70% of the atoms' spin on one Ge and two N, one N atom nearby moves 2.9 Å, into the empty site, and then has 2 N at 1.32 to 1.39 Å, while one other N atom moves 1.8 Å, and 4 atoms have between them formed 3 N–N bonds of 1.32 to 1.40 Å.", "At a charge of +1, HSE06 leaves a force of 1.5 eV/Å, net of any in the perfect cell, on an atom, so that state might gain up to some tenths of an eV by relaxing.", "At a charge of −2 or above, the vacancy's holes can bond the anions around it in many ways. So further starting structures brought those anions together, or moved one towards the empty site. The most promising new structures, if any, were also relaxed in r²SCAN, and count where it finds them clearly lower. A still lower one isn't ruled out. That near the valence-band top, and at so high a charge, (+4/+3) may not lie in the gap at all, given the error of the correction for the cell's size.", "The study in r²SCAN has these doubts, which the hybrid hasn't tested. With the Fermi level at the conduction-band bottom, Mg on Sn's site and a distant vacancy of Mg together cost 1.9 eV less, so there this vacancy may turn into such a pair.", "In the study in r²SCAN, the last hole at a charge of +4 is bound hardly more deeply, if at all, than one that traps itself in the perfect crystal, which gains perhaps 0.19 eV with its self-interaction avoided. So it may belong or pass to the host, and that charge may not be stable. HSE06 often makes so wide a gap too narrow, by a few tenths of an eV or, in the widest, by over 2 eV, so levels may lie further from one edge or both than is given, and one just inside the true gap may be missed.", "Separate calculations, on this crystal or similar ones, suggest that, at a charge of +3, +2, +1, 0, −3 or −4, the vacancy may have a lower structure than this search found. So the values that this is estimated to change most aren't given, and others may be off by some tenths of an eV. The other values and notes are for the structures that were found, which may persist behind a barrier that wasn't calculated."]}, "run_times": {"this_property": ["Our DFT code, r²SCAN single point (16 atoms, 48 k-points): 11 s on 4 vCPUs (AMD EPYC).", "Our DFT code, HSE06 single point with band energies (16 atoms, 54 k-points, bands at 2 k-points): 1.7 min on 16 vCPUs (AMD EPYC).", "Our DFT code, r²SCAN single point with band energies (16 atoms, 108 k-points, bands at 4 k-points): 14 s on 4 vCPUs (AMD EPYC).", "Our DFT code, r²SCAN DFPT Γ-point phonons, permittivity and Born charges with their ground state (16 atoms, 72 k-points, further k-points of its own for the field's response): 74 s on 16 vCPUs (AMD EPYC).", "pydefect, finite-size charge corrections, 78 runs: 2 to 4 s each on 4 vCPUs (Intel Xeon), summing to 3.2 min.", "Its runs, timed or not, include those on the perfect crystal, and the semilocal search for the defect's structures."]}}